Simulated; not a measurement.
{"formula": "MgI2", "space_group": "P-3m1", "property": "refractive index and optical absorption", "method": {"name": "r²SCAN with spin–orbit coupling, by independent particles, with the shift that would give HSE06's gap without the coupling, and without excitons, local fields or phonons", "program": "dft", "known_error": "In our tests it missed 15 measured gaps of compounds of Tl, Pb or Bi by 0.4 eV on average, mostly too low, and eight refractive indices were 4% too high."}, "notes": ["Each transition is smeared by 0.1 eV, which limits how well an onset is placed.", "Local fields would lower the index and the absorption most for light polarised perpendicular to its layers. In our tests on four layered semiconductors, that index less the one within the layers was 0.2 to 0.6 too high, so a large birefringence may be half the real one, and a small one many times too small or of the wrong sign.", "The onsets rest on HSE06's gap, which is too narrow in such halides, and leave out excitons, which lower a real edge and so take back part of that error. In our tests on five, that gap lay from 1.5 eV under the measured edge of absorption to 0.3 above it.", "The remaining notes are on the crystal's structure and ground state.", "The gap of a halide in r²SCAN+rVV10 is typically 25 to 35% too narrow, by our tests.", "With spin–orbit coupling a gap in r²SCAN+rVV10 is usually too narrow, so it needn't be nearer the real one than the gap without."], "structure": {"cell": {"a": 4.154, "c": 6.881}, "sites": [["Mg", "1a", 0, 0, 0], ["I", "2d", "1/3", "2/3", 0.2425]], "relaxed_in": "r²SCAN+rVV10", "starting_structure": "a measured one from the Crystallography Open Database"}, "values": {"refractive_index_at_long_wavelengths": 2.07, "electronic_permittivity": 4.27, "refractive_index_at_589_nm": 2.14, "refractive_index_at_589_nm_by_polarisation": {"across c": 2.15, "along c": 2.11}, "birefringence_at_long_wavelengths": 0.037, "birefringence_at_589_nm": 0.043, "abbe_number": 22, "onset_of_direct_absorption_at_1_per_μm_eV": 4.48, "onset_above_band_gap_eV": 0.35, "onset_of_direct_absorption_at_10_per_μm_eV": 5.09, "direct_absorption_at_589_nm_per_μm": 0, "efficiency_of_an_ideal_solar_cell_0.5_μm_thick_by_direct_absorption_percent": 0.0}, "ground_state": {"method": "r²SCAN+rVV10", "program": "dft", "energy_above_hull_meV_per_atom": 0, "magnetic_order": "none"}, "notes_on_the_results": {"notes": ["Every transition is moved up by 0.21 eV, which without the coupling would make the least direct gap 4.74 eV, as in HSE06. The coupling narrows r²SCAN's least direct gap by 0.33 eV, to 4.20 eV, which the shift makes 4.41 eV. It narrows r²SCAN's band gap by 0.33 eV, and the same change turns the 4.46 eV in HSE06 into 4.13 eV.", "The polarisations' onsets lie close together: their spread, from where one reaches 1 per μm to where all do, is 0.01 eV.", "Up to 11 eV, the mean ε₂, smoothed, has a peak of 9.3 at 7.5 eV.", "Without the coupling, by the same functional and shift, absorption would reach 1 per μm at 4.79 eV, which is 0.33 eV above its band gap of 4.46 eV; the index at 589 nm would be 2.13; the Abbe number would be 23.1; a film's efficiency would be 0.0%."]}, "run_times": {"this_property": ["r²SCAN single point, 2 runs (3 atoms): 6 s (144 k-points) and 7 s (450 k-points) on 4 vCPUs (AMD EPYC).", "r²SCAN single point with band energies, 2 runs (3 atoms, 144 k-points): 6 s (bands at 54 k-points) and 8 s (bands at 83 k-points) on 4 vCPUs (AMD EPYC).", "HSE06 single point with band energies (3 atoms, 75 k-points, bands at 7 k-points): 13 s on 16 vCPUs (AMD EPYC).", "r²SCAN+SOC single point with band energies (3 atoms, 144 k-points, with a search for the band edges over many further k-points): 13 s on 4 vCPUs (AMD EPYC).", "r²SCAN+SOC single point with independent-particle optics (3 atoms, 243 k-points, 30,375-point k-mesh for the optics, 38 empty bands): 15 min on 16 vCPUs (AMD EPYC).", "r²SCAN single point with independent-particle optics (3 atoms, 243 k-points, 30,375-point k-mesh for the optics, 19 empty bands): 76 s on 16 vCPUs (AMD EPYC).", "r²SCAN single point with independent-particle optics (3 atoms, 196 k-points, 19 empty bands): 37 s on 4 vCPUs (AMD EPYC).", "Together these used 4.6 vCPU-hours."]}}